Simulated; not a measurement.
{"title": "Pb in place of Si, by its depth in Cl-covered Si(001)-2×1", "sort": "surface segregation", "process": "epitaxy on Si from the vapour, or its doping, pretreatment or contamination", "equation": "Pb (deep) + Si (shallow) → Pb (shallow) + Si (deep)", "surface": "Cl-covered Si(001)-2×1: rows of dimers, eight to a cell. Each dangling bond bears Cl.", "series": [{"series": "surface segregation, as the dopant changes (crystal: Si; face: (001)-2×1; cover: Cl)", "what_changes": "the dopant", "here": "Pb"}, {"series": "surface segregation, as the cover changes (dopant: Pb; crystal: Si; face: (001)-2×1)", "what_changes": "the cover", "here": "Cl"}, {"series": "surface segregation, as the crystal changes (dopant: Pb; face: (001)-2×1; cover: Cl)", "what_changes": "the crystal", "here": "Si"}, {"series": "surface segregation, as the face changes (dopant: Pb; crystal: Si; cover: Cl)", "what_changes": "the face", "here": "(001)-2×1"}], "method": {"slab": "The slab has 14 atomic layers, and was built at the bulk's r²SCAN+rVV10 lattice constants. Its lowest two layers are held, as is the underside's ending of H. The top's reconstruction and cover were chosen, and weren't tested against others. The dopant was relaxed from the lattice's sites. No other form, such as an interstitial, was searched for. For this record DFT relaxed all but the 64 held atoms of the slab's 272 (PbSi₂₂₃H₃₂Cl₁₆), in a periodic cell of 15.37 by 15.37 Å at 90° (2.36 nm²) that is 32.5 Å high.", "dft": "Plane-wave PAW DFT in our DFT code, with a cutoff of 510 eV (around which the plane waves fade out), the single k-point (0.25, 0.25), Gaussian smearing of 0.02 eV and a dipole correction. Structures were converged on r²SCAN+rVV10's own forces, to 0.03 eV/Å unless a doubt says otherwise, by our optimiser, in which a learned potential only chooses the next point. Each energy is then a single point with a search for lower electronic states, magnetic ones included. The values in HSE06-D3(BJ), rev-vdW-DF2, RPBE and ωB97M-V are such single points on r²SCAN+rVV10's structures, and not those methods' own minima or saddles. RPBE has no dispersion term, so can put a state that dispersion binds, as it does a large adsorbed molecule, far too high.", "search": "Each slab was relaxed by DFT from the built lattice, with no search for rebuilt forms, so a lower form may exist."}, "known_errors": ["This sort of step missed our check against measurements. Against 6 measured segregation enthalpies on Si(001) and Ge(001), r²SCAN+rVV10 was off by 0.29 eV on average (53% of their mean size), and too low in 4. On the same structures the error was 0.30 eV (53%) in HSE06-D3(BJ), 0.26 eV (47%) in rev-vdW-DF2, 0.28 eV (51%) in RPBE. Of 9 differences over 0.3 eV between those cases, r²SCAN+rVV10 had the right sign in 8, and was off by 0.39 eV (72%) on average. The references are all one laboratory's, from growth that may not have reached equilibrium, and no compound was checked.", "On our structures, mostly of non-metals, VASP's single points repeated 133 of r²SCAN+rVV10's barriers to 0.008 eV on average (1% of their mean size), and 159 reaction energies to 0.012 eV (1%). A finer k-mesh moved such values by under 0.01 eV on average (under 1%), and by 0.17 eV at most.", "Segregation energies can depend more on the k-mesh than that average, where the dopant gives a carrier. A dopant can also give its carrier to the surface's own states, and its energy then needn't have levelled off by the deep reference's layer.", "Energies are electronic ones, extrapolated to no smearing, with no zero-point, thermal or entropy terms and no spin–orbit coupling. They hold for this slab and coverage, and the slab's size wasn't varied for this case."], "values": [{"quantity": "segregation energy to the top atomic layer", "definition": "The neutral slab's energy with the Pb atom there, less that with it in the ninth atomic layer, so it's negative where the shallower site is favoured. There is one Pb atom to 236 Å² of the face, so neither state is the dilute bulk's. In a covered site the Pb atom starts bonded to that site's Cl.", "eV": {"r²SCAN+rVV10": -0.06, "HSE06-D3(BJ)": 0.05, "rev-vdW-DF2": -0.12, "RPBE": -0.16, "ωB97M-V": 0.12}, "agreement": "The slab's 4 methods with dispersion disagree on the sign, and span 0.24 eV. RPBE, without dispersion, has the same sign as r²SCAN+rVV10."}, {"quantity": "segregation energy to the second atomic layer", "definition": "As for the value before, at this site.", "eV": {"r²SCAN+rVV10": -0.22, "HSE06-D3(BJ)": -0.16, "rev-vdW-DF2": -0.23, "RPBE": -0.19, "ωB97M-V": -0.18}, "agreement": "The slab's 4 methods with dispersion agree on the sign, and span 0.07 eV, or 32% of r²SCAN+rVV10's value. RPBE, without dispersion, has the same sign as r²SCAN+rVV10."}, {"quantity": "segregation energy to the third atomic layer (between the dimer rows)", "definition": "As for the value before, at this site.", "eV": {"r²SCAN+rVV10": -0.26, "HSE06-D3(BJ)": -0.25, "rev-vdW-DF2": -0.25, "RPBE": -0.24, "ωB97M-V": -0.27}, "agreement": "The slab's 4 methods with dispersion agree on the sign, and span 0.02 eV, or 8% of r²SCAN+rVV10's value. RPBE, without dispersion, has the same sign as r²SCAN+rVV10."}, {"quantity": "segregation energy to the third atomic layer (under a dimer row)", "definition": "As for the value before, at this site.", "eV": {"r²SCAN+rVV10": 0.02, "HSE06-D3(BJ)": 0.07, "rev-vdW-DF2": -0.01, "RPBE": 0.03, "ωB97M-V": 0.05}, "agreement": "The slab's 4 methods with dispersion lie on both sides of zero, and span 0.08 eV."}, {"quantity": "segregation energy to the fourth atomic layer (between the dimer rows)", "definition": "As for the value before, at this site.", "eV": {"r²SCAN+rVV10": -0.24, "HSE06-D3(BJ)": -0.23, "rev-vdW-DF2": -0.23, "RPBE": -0.23, "ωB97M-V": -0.23}, "agreement": "The slab's 4 methods with dispersion agree on the sign, and span 0.01 eV, or 4% of r²SCAN+rVV10's value. RPBE, without dispersion, has the same sign as r²SCAN+rVV10."}, {"quantity": "segregation energy to the fourth atomic layer (under a dimer row)", "definition": "As for the value before, at this site.", "eV": {"r²SCAN+rVV10": 0.16, "HSE06-D3(BJ)": 0.17, "rev-vdW-DF2": 0.14, "RPBE": 0.14, "ωB97M-V": 0.16}, "agreement": "The slab's 4 methods with dispersion agree on the sign, and span 0.03 eV, or 19% of r²SCAN+rVV10's value. RPBE, without dispersion, has the same sign as r²SCAN+rVV10."}, {"quantity": "segregation energy to the sixth atomic layer", "definition": "As for the value before, at this site.", "eV": {"r²SCAN+rVV10": -0.02, "HSE06-D3(BJ)": -0.02, "rev-vdW-DF2": -0.02, "RPBE": -0.02, "ωB97M-V": -0.01}, "agreement": "The slab's 4 methods with dispersion agree on the sign, and span 0.01 eV."}], "states": {"about": "All of these are r²SCAN+rVV10's, unless a key names another method. An atom's number is its place in the cell, and a bonded neighbour is any atom within about 1.3 times the sum of the covalent radii, which at a saddle can be a mere contact. Bader's charges are left out where their basins were doubtful, and on a slab with covalent bonds between like atoms, where their signs can mislead. Löwdin's are on another scale, and are too positive by the electrons that their orbitals miss, as their mean shows. A slab's gap and edges are those of the whole thin slab at its k-points, surface states and underside included, so they aren't the material's own. Those points omit Γ, so they can overstate even the slab's gap, and serve only to compare states. The dipole is the whole cell's, and is positive where its positive end is on top.", "each": [{"state": "Pb in the top atomic layer", "formula": "PbSi₂₂₃H₃₂Cl₁₆", "forms_relaxed_by_dft": 1, "bonded_neighbours_Å": {"Pb11": "Cl271 2.44, Si23 2.63, Si27 2.63, Si12 2.69"}, "loewdin_charges_e": {"Pb11": 0.42, "mean of all atoms": 0.04}, "gap_eV": {"r²SCAN+rVV10": 1.28, "HSE06-D3(BJ)": 1.7}, "band_edges_from_the_vacuum_eV": {"r²SCAN+rVV10": {"highest_filled": -6.17, "lowest_empty": -4.89}, "HSE06-D3(BJ)": {"highest_filled": -6.49, "lowest_empty": -4.78}}, "dipole_e_Å": -1.34, "positions_Å": "Pb11 8.40 7.69 24.76; Si12 11.09 7.69 24.58; Si23 7.73 5.62 23.26; Si27 7.73 9.75 23.26; Cl271 7.62 7.69 27.07"}, {"state": "Pb in the second atomic layer", "formula": "PbSi₂₂₃H₃₂Cl₁₆", "forms_relaxed_by_dft": 1, "bonded_neighbours_Å": {"Pb23": "Si38 2.60, Si7 2.60, Si11 2.60, Si39 2.66"}, "loewdin_charges_e": {"Pb23": 0.06, "mean of all atoms": 0.04}, "gap_eV": {"r²SCAN+rVV10": 1.3, "HSE06-D3(BJ)": 1.72}, "band_edges_from_the_vacuum_eV": {"r²SCAN+rVV10": {"highest_filled": -6.04, "lowest_empty": -4.74}, "HSE06-D3(BJ)": {"highest_filled": -6.35, "lowest_empty": -4.63}}, "dipole_e_Å": -1.15, "positions_Å": "Si7 8.52 3.62 24.72; Si11 8.52 7.91 24.72; Pb23 7.62 5.77 23.56; Si38 5.59 5.77 21.94; Si39 9.63 5.77 21.80"}, {"state": "Pb in the third atomic layer (between the dimer rows)", "formula": "PbSi₂₂₃H₃₂Cl₁₆", "forms_relaxed_by_dft": 1, "bonded_neighbours_Å": {"Pb38": "Si22 2.58, Si23 2.58, Si54 2.60, Si58 2.60"}, "loewdin_charges_e": {"Pb38": 0.09, "mean of all atoms": 0.04}, "gap_eV": {"r²SCAN+rVV10": 1.3, "HSE06-D3(BJ)": 1.72}, "band_edges_from_the_vacuum_eV": {"r²SCAN+rVV10": {"highest_filled": -6.05, "lowest_empty": -4.75}, "HSE06-D3(BJ)": {"highest_filled": -6.36, "lowest_empty": -4.65}}, "dipole_e_Å": -1.17, "positions_Å": "Si22 3.56 5.77 23.46; Si23 7.97 5.77 23.46; Pb38 5.77 5.77 22.13; Si54 5.77 3.69 20.56; Si58 5.77 7.84 20.56"}, {"state": "Pb in the third atomic layer (under a dimer row)", "formula": "PbSi₂₂₃H₃₂Cl₁₆", "forms_relaxed_by_dft": 1, "bonded_neighbours_Å": {"Pb39": "Si59 2.56, Si55 2.56, Si24 2.62, Si23 2.62"}, "loewdin_charges_e": {"Pb39": 0.08, "mean of all atoms": 0.04}, "gap_eV": {"r²SCAN+rVV10": 1.29, "HSE06-D3(BJ)": 1.71}, "band_edges_from_the_vacuum_eV": {"r²SCAN+rVV10": {"highest_filled": -6.08, "lowest_empty": -4.79}, "HSE06-D3(BJ)": {"highest_filled": -6.39, "lowest_empty": -4.68}}, "dipole_e_Å": -1.21, "positions_Å": "Si23 7.61 5.77 23.53; Si24 11.60 5.77 23.53; Pb39 9.61 5.77 21.84; Si55 9.61 3.67 20.36; Si59 9.61 7.86 20.36"}, {"state": "Pb in the fourth atomic layer (between the dimer rows)", "formula": "PbSi₂₂₃H₃₂Cl₁₆", "forms_relaxed_by_dft": 1, "bonded_neighbours_Å": {"Pb58": "Si74 2.60, Si75 2.60, Si42 2.60, Si38 2.60"}, "loewdin_charges_e": {"Pb58": 0.09, "mean of all atoms": 0.04}, "gap_eV": {"r²SCAN+rVV10": 1.29, "HSE06-D3(BJ)": 1.71}, "band_edges_from_the_vacuum_eV": {"r²SCAN+rVV10": {"highest_filled": -6.05, "lowest_empty": -4.76}, "HSE06-D3(BJ)": {"highest_filled": -6.37, "lowest_empty": -4.66}}, "dipole_e_Å": -1.18, "positions_Å": "Si38 5.77 5.58 22.22; Si42 5.77 9.79 22.22; Pb58 5.77 7.69 20.70; Si74 3.73 7.69 19.09; Si75 7.80 7.69 19.09"}, {"state": "Pb in the fourth atomic layer (under a dimer row)", "formula": "PbSi₂₂₃H₃₂Cl₁₆", "forms_relaxed_by_dft": 1, "bonded_neighbours_Å": {"Pb59": "Si76 2.56, Si75 2.56, Si39 2.57, Si43 2.57"}, "loewdin_charges_e": {"Pb59": 0.08, "mean of all atoms": 0.04}, "gap_eV": {"r²SCAN+rVV10": 1.28, "HSE06-D3(BJ)": 1.7}, "band_edges_from_the_vacuum_eV": {"r²SCAN+rVV10": {"highest_filled": -6.06, "lowest_empty": -4.78}, "HSE06-D3(BJ)": {"highest_filled": -6.37, "lowest_empty": -4.68}}, "dipole_e_Å": -1.2, "positions_Å": "Si39 9.61 5.58 21.95; Si43 9.61 9.79 21.95; Pb59 9.61 7.69 20.48; Si75 7.46 7.69 19.10; Si76 11.76 7.69 19.10"}, {"state": "Pb in the sixth atomic layer", "formula": "PbSi₂₂₃H₃₂Cl₁₆", "forms_relaxed_by_dft": 1, "bonded_neighbours_Å": {"Pb87": "Si102 2.57, Si75 2.57, Si71 2.57, Si103 2.58"}, "loewdin_charges_e": {"Pb87": 0.08, "mean of all atoms": 0.04}, "gap_eV": {"r²SCAN+rVV10": 1.29, "HSE06-D3(BJ)": 1.71}, "band_edges_from_the_vacuum_eV": {"r²SCAN+rVV10": {"highest_filled": -6.05, "lowest_empty": -4.76}, "HSE06-D3(BJ)": {"highest_filled": -6.36, "lowest_empty": -4.66}}, "dipole_e_Å": -1.18, "positions_Å": "Si71 7.64 3.67 19.35; Si75 7.64 7.86 19.35; Pb87 7.65 5.77 17.86; Si102 5.59 5.77 16.33; Si103 9.78 5.77 16.40"}, {"state": "Pb in the ninth atomic layer", "formula": "PbSi₂₂₃H₃₂Cl₁₆", "forms_relaxed_by_dft": 1, "bonded_neighbours_Å": {"Pb139": "Si122 2.57, Si151 2.57, Si155 2.57, Si123 2.57"}, "loewdin_charges_e": {"Pb139": 0.08, "mean of all atoms": 0.04}, "gap_eV": {"r²SCAN+rVV10": 1.28, "HSE06-D3(BJ)": 1.7}, "band_edges_from_the_vacuum_eV": {"r²SCAN+rVV10": {"highest_filled": -6.05, "lowest_empty": -4.77}, "HSE06-D3(BJ)": {"highest_filled": -6.36, "lowest_empty": -4.66}}, "dipole_e_Å": -1.18, "positions_Å": "Si122 5.59 7.69 15.25; Si123 9.79 7.69 15.30; Pb139 7.70 7.69 13.79; Si151 7.69 5.60 12.30; Si155 7.69 9.78 12.30"}]}, "run_times": ["r²SCAN+rVV10 relaxation in our DFT code, with the learned potential PET-MAD choosing the steps, 8 runs (272 atoms): 143 to 377 s each on 16 vCPUs (AMD EPYC, Intel Xeon).", "r²SCAN+rVV10 single point in our DFT code, with a search for lower electronic states, 8 runs (272 atoms): 250 to 920 s each on 16 vCPUs (AMD EPYC, Intel Xeon).", "rev-vdW-DF2 single point in our DFT code, with a search for lower electronic states, 8 runs (272 atoms): 136 to 762 s each on 16 vCPUs (AMD EPYC, Intel Xeon).", "RPBE single point in our DFT code, with a search for lower electronic states, 8 runs (272 atoms): 118 to 264 s each on 16 vCPUs (AMD EPYC).", "HSE06-D3(BJ) single point in our DFT code, with a search for lower electronic states, 8 runs (272 atoms): 37 to 42 s each on one H100.", "ωB97M-V single point in our DFT code, with a search for lower electronic states, 8 runs (272 atoms): 151 to 156 s each on one H100.", "a run of our DFT code that needed more memory, 8 runs (272 atoms): 330 to 1,752 s each on 16 vCPUs (AMD EPYC)."]}